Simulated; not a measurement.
{"formula": "RaSr2(PO4)2", "space_group": "R-3m", "property": "relaxed structure and formation energy", "method": {"name": "r²SCAN", "program": "dft", "known_error": "On oxides and halides in our tests, it missed measured formation enthalpies by 0.07 eV per atom and volumes by 1% on average."}, "notes": ["A learned potential took the relaxation's first steps, and DFT finished it. No distortion of lower symmetry was looked for, except any that an order of spins or orbitals brings, so the crystal may be unstable against one.", "The values with spin–orbit coupling rest on a further run, with no atom moved. All the others leave it out.", "The hull is built from a list of measured and predicted phases of these elements, in the same method. Most of those were relaxed by a learned potential and then loosely by DFT, which in a few left the potential's cell as it was.", "A label such as O1 counts that element's sites, in the structure's order.", "The formation energy is relative to bcc Ra, fcc Sr (ferromagnetic in r²SCAN, unlike the real metal; the moments lower that metal by about 8 meV per Sr atom), black P (measured enthalpies usually start from red P or else from white P, which lies higher) and O₂ molecules.", "Our list of phases has no other structure of this formula, so none was compared.", "Nearly all the compounds of Ra from which the hull is built are copies of like elements' compounds, so a missing competing phase is likelier than usual.", "Radium has no stable isotope, so this crystal is radioactive.", "The gap in r²SCAN is typically 20 to 30% too narrow, by our tests."], "structure": {"cell": {"a": 5.481, "c": 20.539}, "sites": [["Ra", "3a", 0, 0, 0], ["Sr", "6c", 0, 0, 0.2082], ["P", "6c", 0, 0, 0.412], ["O", "6c", 0, 0, 0.3369], ["O", "18h", 0.1531, 0.8469, 0.562]], "relaxed_in": "r²SCAN", "before_relaxation": {"source": "a guess, made by putting other elements into another crystal's structure, with its cell estimated from like compounds, by learned potentials and a fit to DFT's volumes", "space_group": "R-3m", "cell": {"a": 5.517, "c": 20.433}, "sites": [["Ra", "3a", 0, 0, 0], ["Sr", "6c", 0, 0, 0.2076], ["P", "6c", 0, 0, 0.4125], ["O", "6c", 0, 0, 0.3368], ["O", "18h", 0.1525, 0.8475, 0.5616]]}}, "values": {"formation_energy_eV_per_atom": -3.104, "energy_above_hull_meV_per_atom": 29, "cohesive_energy_eV_per_atom": 5.76, "band_gap_eV": 6.06, "gap_is_direct": false, "least_direct_gap_eV": 6.3, "density_g_per_cm3": 5.51, "volume_Å3_per_atom": 13.7, "magnetic_order": "none", "formation_energy_with_spin_orbit_eV_per_atom": -3.103, "band_gap_with_spin_orbit_eV": 6.02, "least_direct_gap_with_spin_orbit_eV": 6.28, "dimensions_of_bonding": 3, "is_polar": false, "nearest_neighbours_Å": {"P–O": 1.54, "Sr–O": 2.64, "Ra–O": 2.75}, "neighbours": {"Ra": "12 O (6 at 2.75 and 6 at 3.17 Å)", "Sr": "10 O (1 at 2.64, 3 at 2.73 and 6 at 2.78 Å)", "P": "4 O (1 at 1.54 and 3 at 1.55 Å)", "O1": "1 P at 1.54 Å, 1 Sr at 2.64 Å and 3 Ra at 3.17 Å", "O2": "1 P at 1.55 Å, 3 Sr (1 at 2.73 and 2 at 2.78 Å) and 1 Ra at 2.75 Å"}, "shortest_distances_of_other_pairs_Å": {"Sr–Sr": 3.6}, "lowest_mixture_of_other_formulas": [{"formula": "Sr3(PO4)2", "space_group": "R-3m", "share_of_atoms": 0.667, "formation_energy_eV_per_atom": -3.162, "structure_is_from": "the Materials Project"}, {"formula": "Ra3(PO4)2", "space_group": "R-3m", "share_of_atoms": 0.333, "formation_energy_eV_per_atom": -3.074, "structure_is_by_analogy": true}], "energy_above_that_mixture_meV_per_atom": 29}, "notes_on_the_results": {"notes": ["Through its 12 O, Ra shares faces with 8 Sr, and edges with 6 Ra and 6 P. Through its 10 O, Sr shares faces with 4 Ra and 3 Sr, edges with 3 P, and corners with 6 Sr and 4 P. Through its 4 O, P shares edges with 3 Ra and 3 Sr, and corners with 4 Sr.", "The relaxed crystal is itself among the listed phases, one built by analogy with a form of BaSr₂P₂O₈.", "No moments survive from a start with parallel spins.", "The band gap is indirect, from a point near k = (0.38, 0.25, 0.4) to Γ. The least direct gap lies at a point near k = (0.06, 0, 1.49). Here k is in the reciprocal axes of the conventional cell."]}, "run_times": {"relaxation_and_ground_state": ["The learned potential PET-MAD, first guess at the structure, which DFT may not use (13 atoms): 16 s on 4 vCPUs (AMD EPYC).", "r²SCAN single point, 3 runs (13 atoms): from 7 s (49 k-points) to 32 s (4×4×4 k-mesh, spin-polarised) on 4 vCPUs (Intel Xeon), summing to 58 s.", "r²SCAN relaxation (13 atoms, 4×4×4 k-mesh, 7 steps): 51 s on 4 vCPUs (Intel Xeon).", "r²SCAN single point with band energies, 3 runs (13 atoms, 108 k-points): from 18 s (bands at 38 k-points) to 24 s (bands at 51 k-points) on 4 vCPUs (Intel Xeon), summing to 60 s.", "r²SCAN+SOC single point with band energies (13 atoms, 49 k-points, bands at 11 k-points): 23 s on 16 vCPUs (Intel Xeon).", "Together these used 18 vCPU-minutes."]}}